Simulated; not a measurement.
{"formula": "Ni3TiTe4", "space_group": "P-43m", "property": "electric field gradients and quadrupole couplings", "method": {"name": "r²SCAN", "program": "our DFT code", "known_error": "In our tests on 74 crystals, 83 quadrupole couplings of various elements lay typically 10% from the measured ones, and within 25% four times in five, though small ones can be far off."}, "notes": ["The gradients are for atoms at rest. Vzz is the tensor's principal value of largest size. A coupling is the size of eQVzz/h, for the isotope's tabulated quadrupole moment Q (Stone, IAEA, INDC(NDS)-0833, 2021).", "Spin–orbit coupling is left out, which can move the gradients at and beside Te. In our tests it moved some heavy elements' by next to nothing, and Bi's in Bi₂Se₃ by over half.", "The gradient at Ni is less sure than the known error says. In our repeats of gradients over 0.3 × 10²¹ V/m² that passed our other checks, our DFT code's and VASP's sizes differed by over a quarter at 17 of 48 sites of Ni and 12 of 44 of Ir, against 4% of all others."], "caution": "Some of these results are doubtful; see the notes after them.", "structure": {"cell": {"a": 5.719}, "sites": [["Ni", "3c", 0, 0.5, 0.5], ["Ti", "1b", 0.5, 0.5, 0.5], ["Te", "4e", 0.2355, 0.2355, 0.2355]], "relaxed_in": "r²SCAN", "starting_structure": "a calculated one from the Alexandria database"}, "values": {"sites": {"Ni": {"Vzz_1e21_V_per_m2": 0.14, "asymmetry": 0.0, "Vzz_axis": "along ⟨100⟩", "isotope": "61Ni", "quadrupole_coupling_size_MHz": 0.564, "highest_NQR_line_MHz": 0.282}, "Ti": {"Vzz_1e21_V_per_m2": 0.0}, "Te": {"Vzz_1e21_V_per_m2": -24.9, "asymmetry": 0.0}}}, "ground_state": {"method": "r²SCAN", "program": "our DFT code", "energy_above_hull_meV_per_atom": 93, "magnetic_order": "none"}, "notes_on_the_results": {"notes": ["Among the atoms of Ni, Vzz lies along 3 different directions.", "By Löwdin's projections, Ni's d orbitals hold 8.91 electrons, and dxy + dx²−y² − (dxz + dyz)/2 − dz² is +0.08, with z along the axis of Vzz. These counts move charge from anions to cations, so they compare only between sites with like neighbours, and to about 0.03 electron. A positive imbalance makes Vzz more positive, but uneven p orbitals, which aren't counted, often outweigh it.", "At Te, a coarser mesh of k-points may change the gradient by up to a quarter, or by 0.04 × 10²¹ V/m² where it is small."]}, "run_times": {"this_property": ["Our DFT code, r²SCAN single point with electric field gradients, 2 runs (8 atoms): 40 s (11×11×11 k-mesh) and 58 s (2,000 k-points) on 4 vCPUs (Intel Xeon).", "Our DFT code, r²SCAN single point (8 atoms, 500 k-points): 26 s on 4 vCPUs (Intel Xeon).", "Together these used 8.3 vCPU-minutes."]}}